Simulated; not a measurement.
{"formula": "Sr6Ag5Au", "space_group": "Cmmm", "property": "plasma frequency and Fermi velocity", "method": {"name": "r²SCAN", "program": "The DFT code and BoltzTraP2 26.3.1", "known_error": "In our tests on 28 metals, its plasma frequencies missed the measured ones by 13% in the median and were mostly too high, most of all in the magnets Fe and FeSn, at 1.7 and 2.6 times the measured."}, "notes": ["BoltzTraP2 interpolated the bands from 4836 irreducible k-points. The sums over the Fermi surface are at 300 K, without spin–orbit coupling. The plasma frequency is Drude's, unscreened. All electrons are taken to have one mean free path λ, which isn't calculated. Correlations that make electrons heavier are left out."], "structure": {"cell": {"a": 5.497, "b": 16.511, "c": 7.721}, "sites": [["Sr", "4k", 0, 0, 0.2555], ["Sr", "8n", 0, 0.3359, 0.2521], ["Ag", "2b", 0.5, 0, 0], ["Ag", "4i", 0, 0.1668, 0], ["Ag", "4j", 0, 0.1713, 0.5], ["Au", "2c", 0.5, 0, 0.5]], "relaxed_in": "r²SCAN", "starting_structure": "a calculated one from the Alexandria database"}, "values": {"plasma_frequency_eV": 5.07, "rms_fermi_velocity_1e5_m_per_s": 6.13, "resistivity_times_mean_free_path_1e-16_ohm_m2": 12.6, "lowest_plasma_frequency_eV": 4.96, "highest_plasma_frequency_eV": 5.16, "resistivity_times_mean_free_path_along_best_axis_1e-16_ohm_m2": 12.3, "resistivity_times_mean_free_path_along_worst_axis_1e-16_ohm_m2": 13.1}, "ground_state": {"method": "r²SCAN", "program": "dft", "energy_above_hull_meV_per_atom": 60, "magnetic_order": "none"}, "notes_on_the_results": {"notes": ["The plasma frequency is 5.16 eV along c, 5.07 along a and 4.96 along b, with a root mean square of 5.07. On their own k-mesh, these sums have 0.76 states per eV and atom at the Fermi level.", "The resistivity times λ is 12.3 × 10⁻¹⁶ Ω m² along c, 12.5 along a and 13.1 along b, with a harmonic mean of 12.6."]}, "run_times": {"this_property": ["r²SCAN single point with band energies, 17 runs (12 atoms, 144 k-points): from 11 s (bands at 45 k-points) to 46 s (bands at 806 k-points) on 16 vCPUs (AMD EPYC), summing to 9.2 min.", "BoltzTraP2, band interpolation and Boltzmann transport, 5 runs (12 atoms, 7 bands): from 6 s (45 irreducible k-points) to 24 s (1,785 irreducible k-points) on 4 vCPUs (AMD EPYC), summing to 58 s.", "BoltzTraP2, band interpolation and Boltzmann transport (12 atoms, 7 bands, 4,836 irreducible k-points): 78 s on 32 vCPUs (Intel Xeon).", "Together these used 3.2 vCPU-hours."]}}